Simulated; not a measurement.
{"formula": "Y2PtSe", "space_group": "Cmcm", "property": "Bader charges", "method": {"name": "r²SCAN, with Bader's analysis of the density", "program": "our DFT code", "known_error": "In our tests on over 100 crystals, our DFT code's and VASP's mean charges of an element differed by 0.01 e in the median, and by about 0.3 e at most, in perchlorates, where our DFT code's match a calculation with all the electrons."}, "notes": ["A Bader charge is not an oxidation state: in a salt it's usually smaller, and in an alloy it also counts how the atoms share the space.", "Our own script averages the atoms' charges, and gives any maximum of the density on a bond between two like atoms of a non-metal or metalloid to those atoms.", "Electrons between the atoms, as in an electride, count as an atom's unless the density has a maximum there.", "The values leave out spin–orbit coupling."], "values": {"mean_charges_e": {"Y": 1.76, "Pt": -1.99, "Se": -1.54}, "mean_basin_volumes_Å3": {"Y": 15.5, "Pt": 31.0, "Se": 31.4}}, "structure": {"cell": {"a": 3.882, "b": 22.58, "c": 4.263}, "sites": [["Y", "4c", 0, 0.0615, 0.25], ["Y", "4c", 0, 0.3246, 0.25], ["Pt", "4c", 0, 0.4529, 0.25], ["Se", "4c", 0, 0.1931, 0.25]], "relaxed_in": "r²SCAN", "starting_structure": "a calculated one from the Alexandria database"}, "ground_state": {"method": "r²SCAN", "program": "our DFT code", "energy_above_hull_meV_per_atom": 22, "magnetic_order": "none"}, "run_times": {"this_property": ["Our DFT code, r²SCAN single point with Bader charges (8 atoms, 560 k-points): 28 s on 4 vCPUs (AMD EPYC)."]}}